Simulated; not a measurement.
{"formula": "BaSr2MnS4", "space_group": "Cmcm", "property": "electronic permittivity and Born charges", "method": {"name": "HSE06 perturbation theory, with the ions held, on the structure from r²SCAN+rVV10, in its magnetic order and averaged over that order's domains", "program": "dft", "known_error": "In our tests of HSE06 on 15 magnetic insulators, beside four in which it gave no value or didn't finish, the electronic permittivity was typically 6% from the measured one, and no crystal's mean error was much over 10%, except in two compounds of Eu, whose values were 20 and 51% too high."}, "notes": ["The indices and the reflectance, at normal incidence, hold well below the gap and above the vibrations, and the polarisability is by Clausius and Mossotti's relation. A single permittivity is a mean over directions, and the single index and the reflectance follow from the mean electronic permittivity. The principal indices are listed lowest first, and the birefringence is their spread.", "Tensors have x along a and y in the plane of a and b, and a Born tensor is that of the atom at its site's listed position, with a row for each direction of the field. An element's sites are numbered in the structure's order.", "The remaining notes are on the crystal's structure and ground state.", "Without a U, the gap in r²SCAN+rVV10 of a compound with moments on an open d shell can be several times too narrow.", "r²SCAN+rVV10 can choose the wrong magnetic order, or give one to a crystal that really has none."], "caution": "Some of these results are doubtful; see the notes after them.", "structure": {"cell": {"a": 4.191, "b": 14.064, "c": 14.505}, "sites": [["Ba", "4c", 0, 0.1114, 0.25], ["Sr", "8f", 0, 0.3685, 0.0507], ["Mn", "4c", 0, 0.8414, 0.25], ["S", "4a", 0, 0, 0], ["S", "4c", 0, 0.4329, 0.25], ["S", "8f", 0, 0.2675, 0.6258]], "relaxed_in": "r²SCAN+rVV10", "starting_structure": "a calculated one from the Alexandria database"}, "values": {"electronic_permittivity": 4.51, "refractive_index": 2.12, "principal_refractive_indices": [2.115, 2.116, 2.143], "birefringence": 0.028, "reflectance_below_the_gap": 0.13, "electronic_polarisability_Å3_per_formula_unit": 27.5, "electronic_permittivity_tensor": [[4.59, 0, 0], [0, 4.48, 0], [0, 0, 4.47]], "born_charges_e": [{"site": "Ba", "mean": 2.69, "tensor": [[2.7, 0, 0], [0, 3.03, 0], [0, 0, 2.33]]}, {"site": "Sr", "mean": 2.35, "tensor": [[2.39, 0, 0], [0, 2.21, -0.07], [0, -0.14, 2.44]]}, {"site": "Mn", "mean": 1.74, "tensor": [[1.97, 0, 0], [0, 1.57, 0], [0, 0, 1.67]]}, {"site": "S1", "mean": -2.42, "tensor": [[-2.62, 0, 0], [0, -2.52, 0.34], [0, 0.34, -2.12]]}, {"site": "S2", "mean": -2.23, "tensor": [[-2.82, 0, 0], [0, -2.09, 0], [0, 0, -1.78]]}, {"site": "S3", "mean": -2.23, "tensor": [[-2.0, 0, 0], [0, -2.2, 0.18], [0, 0.17, -2.49]]}]}, "ground_state": {"method": "r²SCAN+rVV10", "program": "dft", "energy_above_hull_meV_per_atom": 41, "magnetic_order": "antiferromagnetic"}, "notes_on_the_results": {"notes": ["Those differ slightly, which adds to the error of any difference between the runs, and can by itself fail a check.", "The field's k-mesh was a little too coarse. So HSE06's response is corrected by half of the change that PBEsol+U shows from that mesh to a converged one, since HSE06's electronic permittivity changed by about that share in our tests. Uncorrected, the mean electronic permittivity is 4.45.", "The structure's stability wasn't tested in HSE06. In r²SCAN+rVV10 a vibration at Γ is imaginary, at 52i cm⁻¹."]}, "run_times": {"this_property": ["HSE06 single point (32 atoms, 6 k-points, spin-polarised): 40 s on 16 vCPUs (AMD EPYC).", "HSE06 DFPT permittivity and Born charges with their ground state (32 atoms, 6 k-points, spin-polarised): 56 min on 32 vCPUs (AMD EPYC).", "PBEsol+U single point (32 atoms, 12 k-points, spin-polarised): 27 s on 4 vCPUs (AMD EPYC).", "PBEsol+U single point (32 atoms, 48 k-points, spin-polarised): 22 s on 16 vCPUs (AMD EPYC).", "PBEsol+U single point with band energies, 3 runs (32 atoms, 48 k-points, spin-polarised): from 46 s (bands at 10 k-points) to 2.2 min (bands at 49 k-points) on 16 vCPUs, summing to 3.8 min.", "PBEsol+U DFPT permittivity and Born charges with their ground state (32 atoms, 6 k-points, spin-polarised): 5.0 min on 16 vCPUs (Intel Xeon).", "PBEsol+U DFPT permittivity and Born charges with their ground state (32 atoms, 18 k-points, further k-points of its own for the field's response, spin-polarised): 2.9 min on 16 vCPUs (AMD EPYC).", "Together these used 33 vCPU-hours."]}}